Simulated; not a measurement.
{"material": "amorphous SiO₂/largely crystalline HfO₂ with an oxide layer of 75% Pr and 25% Zr", "family": "dipole layers between amorphous silica and largely crystalline hafnia", "design": {"dopant": "Zr", "codopant": "Pr", "share": 75}, "added_cations_1e14_per_cm2": {"Pr": 5.44, "Zr": 1.81}, "method": "Learned potentials made this structure. NEP89 quenched the two films, and PET-MAD relaxed them, and then, with every mass set to 25 u, melted the middle of the stack at 5000 K, held it at 3200 K for 4.5 ps, cooled it to 1400 K in 9 ps and then to 100 K, and relaxed it. r²SCAN in our DFT code at 500 eV (PAW, Γ point, dipole correction) then relaxed it for up to 12 steps, towards 0.12 eV/Å. Atoms tagged 0 stayed where the potentials put them, and those tagged 2 moved as one body. The undoped stacks' and crystalline oxides' values were calculated beforehand in our DFT code, with the same PAW files. A threshold shift is the vacuum step of a blank, which is the same stack with a layer of HfO₂, less this stack's. The learned potential is poor for open 4f shells, so it melted La in place of Pr, and only the DFT relaxation tells the two apart. There Pr is trivalent, with its 4f electrons held in the core, so their levels are left out of the gap.", "check_against_measurements": "This method missed its check: for six elements, differences between mean shifts were 0.32 V off, where 0.25 was allowed and predicting no change gives 0.44. That supports a large change's direction, and not its size. The other quantities are unchecked. No measured shift was compared for Pr. No measured shift was compared for Zr.", "limits": "There is no silicon channel, gate metal or fixed charge, and the layer was put at the interface by hand. The potentials have no explicit long-range electrostatics. PET-MAD's energies favour large dipoles more than r²SCAN's do, so it probably exaggerates differences between layers. The slab's free faces can set its gap. The melt's height is fixed by an assumed volume for each oxide, which the added thickness mostly repeats.", "note": "This is one small glass. Its step scatters from glass to glass by 0.6 to 1.2 V, depending on the layer, so only the mean of many is a prediction. A state's shares are as our DFT code divides it among the atoms, and another division would give other shares.", "caution": "Some of these results are doubtful; see the notes after them.", "zero_of_the_shifts": "The blank only adds HfO₂ to HfO₂, which should shift nothing, yet its vacuum step lies 0.26 ± 0.05 V from that of the stack with no layer, for an unknown cause. So the zero of these shifts is unsure by about that much, and those from the blank were mostly more negative than the measured ones.", "threshold_shift_of_all_cells_V": {"mean": -0.411, "standard_error": 0.062, "cells": 128, "mean_from_the_stack_with_no_layer": -0.146}, "r2SCAN": {"vacuum_step_hafnia_less_silica_eV": -1.068, "slab_gap_eV": 3.49, "highest_filled_state_shares": {"O": 0.94, "Si": 0.01, "Hf": 0.01, "Zr": 0.02, "Pr": 0.02}, "lowest_empty_state_shares": {"O": 0.42, "Si": 0.0, "Hf": 0.52, "Zr": 0.0, "Pr": 0.06}, "threshold_shift_V": 0.1, "largest_force_left_eV_per_angstrom": 0.101, "dopants": {"Pr": {"effective_coordination_number": 5.72, "oxygen_bond_angstrom": 2.447, "share_of_its_oxygens_on_Si": 0.3, "share_of_its_oxygens_on_Hf": 0.63}, "Zr": {"effective_coordination_number": 5.36, "oxygen_bond_angstrom": 2.115, "share_of_its_oxygens_on_Si": 0.46, "share_of_its_oxygens_on_Hf": 0.46}}, "Si_O_Si_bridges": 43, "oxygens_on_one_Si": 10, "O_O_bonds": 0}, "structure_from_the_learned_potentials": {"cell_angstrom": [10.5, 10.5, 30.0], "elements": "O O O Si O O Si O O Si Si Si O O Si Si O Si O Si O Si Si Si O O Si O Si O O O Si Si O O Si O O Si O O Si O O O O O O O O O O Si O Si Si O O Si O O O O O O O O Si O O O O Hf Hf O O O O O O O O Hf Hf O O Hf O O O Hf O O O O Hf Hf O O O O Hf O Hf O O O Hf O Hf Hf O O O O O Hf Hf Hf O O O Hf Hf O O Hf O Hf O O O Hf O Hf O O O O Hf O Hf O O Zr O O O O O O O Pr Pr Pr Pr O O Zr O Pr O Pr O", "tags": "011011110011110001000010000011011101011110111101000011001110011110001010212112212221211212111111112222111222212212111221122122111222221121122211111111111111111111111", "positions_angstrom": [[9.99, 1.163, 5.692], [7.986, 3.822, 14.531], [6.049, 1.012, 11.354], [6.334, 0.602, 7.482], [10.171, 8.591, 9.685], [8.899, 5.047, 12.069], [9.101, 3.559, 11.36], [3.29, 0.935, 12.049], [8.33, 4.993, 8.184], [7.31, 4.896, 9.448], [0.342, 1.975, 9.592], [4.542, 8.477, 10.27], [8.329, 9.836, 11.153], [1.594, 5.417, 10.957], [10.016, 8.405, 8.072], [2.273, 7.023, 7.302], [2.165, 5.665, 6.404], [7.532, 5.993, 11.91], [5.89, 4.426, 8.768], [10.462, 2.546, 6.481], [2.137, 4.033, 8.473], [7.879, 7.685, 6.258], [4.624, 10.203, 15.19], [8.198, 4.75, 6.567], [9.816, 9.944, 7.571], [5.176, 10.099, 6.93], [4.969, 8.501, 7.152], [7.59, 0.715, 6.463], [8.721, 2.406, 14.106], [7.338, 6.258, 10.306], [8.616, 7.689, 7.696], [9.068, 2.44, 12.501], [1.862, 5.568, 12.591], [9.904, 9.898, 10.641], [2.608, 6.528, 8.827], [7.808, 3.63, 10.36], [9.007, 10.452, 6.246], [1.863, 2.273, 16.652], [3.966, 4.741, 10.348], [6.874, 10.316, 10.53], [4.893, 2.422, 13.483], [3.49, 7.952, 6.707], [4.508, 5.597, 11.62], [0.847, 10.029, 11.501], [9.773, 0.842, 9.96], [1.08, 4.418, 13.414], [8.546, 9.016, 5.495], [10.444, 3.287, 10.48], [6.987, 0.029, 8.846], [0.841, 7.789, 7.351], [8.214, 6.169, 5.724], [1.482, 3.083, 6.12], [4.312, 7.161, 11.197], [4.916, 1.088, 12.571], [6.249, 7.796, 6.414], [5.566, 3.624, 7.369], [2.531, 5.133, 9.657], [6.007, 5.362, 12.246], [1.825, 1.347, 9.92], [2.477, 4.132, 6.888], [10.492, 2.224, 8.063], [7.529, 1.335, 14.391], [5.89, 9.085, 10.907], [3.239, 9.476, 10.34], [3.487, 5.255, 12.836], [5.664, 2.043, 7.682], [4.088, 3.887, 6.741], [4.992, 8.235, 8.74], [2.299, 0.166, 10.972], [6.736, 4.058, 6.32], [1.52, 7.007, 13.194], [9.41, 3.754, 6.137], [3.494, 0.339, 22.492], [8.406, 0.189, 20.04], [2.081, 5.596, 22.976], [2.518, 0.265, 18.653], [2.201, 9.12, 20.74], [8.702, 2.098, 24.456], [8.704, 9.093, 24.457], [0.772, 7.367, 19.496], [0.966, 0.347, 22.691], [6.217, 3.848, 22.692], [0.644, 9.097, 24.503], [4.394, 5.484, 17.021], [9.998, 0.346, 24.083], [10.481, 8.343, 14.808], [4.023, 6.76, 15.568], [2.082, 9.096, 22.977], [2.237, 5.454, 20.907], [8.703, 5.598, 24.458], [1.144, 8.4, 17.221], [8.427, 3.897, 20.338], [7.451, 2.11, 20.816], [3.963, 3.887, 18.397], [7.347, 5.683, 20.886], [9.969, 2.667, 19.872], [3.06, 7.187, 20.2], [6.268, 7.379, 19.944], [8.746, 7.341, 22.499], [3.452, 9.094, 24.45], [8.746, 0.342, 22.5], [0.644, 2.097, 24.504], [3.713, 0.035, 20.273], [7.437, 8.929, 20.887], [0.859, 9.548, 18.829], [6.218, 0.349, 22.691], [3.493, 3.843, 22.493], [0.965, 3.846, 22.688], [4.746, 7.346, 24.078], [4.775, 6.129, 20.462], [7.334, 9.097, 22.984], [2.08, 2.097, 22.976], [9.932, 9.313, 20.342], [5.892, 2.096, 24.505], [8.254, 7.209, 18.935], [5.872, 6.609, 18.098], [7.248, 10.26, 18.605], [4.745, 0.345, 24.077], [9.998, 3.846, 24.082], [3.593, 2.066, 17.562], [1.493, 6.103, 15.807], [0.967, 7.346, 22.69], [6.219, 7.348, 22.693], [1.06, 3.851, 20.31], [4.746, 3.846, 24.077], [5.892, 5.596, 24.505], [9.998, 5.278, 20.588], [9.466, 7.295, 20.497], [4.647, 1.538, 19.39], [7.332, 2.097, 22.983], [3.451, 2.094, 24.447], [3.453, 5.598, 24.448], [0.646, 5.595, 24.503], [9.998, 7.345, 24.082], [3.01, 6.52, 18.289], [0.97, 6.257, 17.69], [3.495, 7.342, 22.492], [2.3, 2.318, 20.844], [6.263, 4.991, 16.163], [8.743, 3.845, 22.5], [7.333, 5.597, 22.985], [5.892, 9.098, 24.504], [7.724, 5.925, 17.344], [9.864, 0.348, 18.291], [3.129, 9.612, 15.137], [1.842, 8.006, 15.14], [5.816, 9.292, 15.791], [1.133, 4.336, 18.413], [4.658, 8.752, 19.981], [4.146, 3.607, 15.934], [5.087, 10.326, 13.597], [7.97, 4.199, 18.472], [7.802, 7.128, 12.965], [9.985, 2.86, 17.297], [7.888, 10.366, 16.484], [4.732, 3.7, 20.474], [5.99, 7.3, 14.567], [10.044, 2.188, 15.02], [4.63, 1.118, 16.035], [6.247, 2.927, 15.371], [9.694, 5.493, 16.885], [9.726, 6.25, 14.442], [7.249, 2.106, 16.819], [2.462, 2.861, 14.469], [7.877, 7.214, 15.797]]}, "structure_after_r2SCAN": {"cell_angstrom": [10.5, 10.5, 30.0], "elements": "O O O Si O O Si O O Si Si Si O O Si Si O Si O Si O Si Si Si O O Si O Si O O O Si Si O O Si O O Si O O Si O O O O O O O O O O Si O Si Si O O Si O O O O O O O O Si O O O O Hf Hf O O O O O O O O Hf Hf O O Hf O O O Hf O O O O Hf Hf O O O O Hf O Hf O O O Hf O Hf Hf O O O O O Hf Hf Hf O O O Hf Hf O O Hf O Hf O O O Hf O Hf O O O O Hf O Hf O O Zr O O O O O O O Pr Pr Pr Pr O O Zr O Pr O Pr O", "tags": "011011110011110001000010000011011101011110111101000011001110011110001010212112212221211212111111112222111222212212111221122122111222221121122211111111111111111111111", "positions_angstrom": [[9.99, 1.163, 5.692], [7.906, 3.622, 14.512], [5.984, 1.008, 11.265], [6.334, 0.602, 7.482], [10.151, 8.581, 9.683], [8.799, 4.968, 12.117], [9.034, 3.49, 11.378], [3.201, 0.998, 11.974], [8.33, 4.993, 8.184], [7.31, 4.896, 9.448], [0.292, 1.943, 9.591], [4.525, 8.464, 10.27], [8.297, 9.819, 11.163], [1.521, 5.367, 10.897], [10.016, 8.405, 8.072], [2.273, 7.023, 7.302], [2.165, 5.665, 6.404], [7.438, 5.924, 11.921], [5.89, 4.426, 8.768], [10.462, 2.546, 6.481], [2.137, 4.033, 8.473], [7.879, 7.685, 6.258], [4.417, 10.145, 15.012], [8.198, 4.75, 6.567], [9.816, 9.944, 7.571], [5.176, 10.099, 6.93], [4.969, 8.501, 7.152], [7.59, 0.715, 6.463], [8.441, 2.142, 14.009], [7.313, 6.238, 10.324], [8.616, 7.689, 7.696], [8.945, 2.306, 12.455], [1.73, 5.471, 12.539], [9.865, 9.883, 10.64], [2.608, 6.528, 8.827], [7.781, 3.605, 10.336], [9.007, 10.452, 6.246], [1.616, 2.217, 16.355], [3.93, 4.723, 10.324], [6.85, 10.297, 10.516], [4.798, 2.441, 13.342], [3.49, 7.952, 6.707], [4.423, 5.572, 11.609], [0.808, 10.034, 11.49], [9.716, 0.81, 9.93], [0.989, 4.255, 13.291], [8.546, 9.016, 5.495], [10.396, 3.227, 10.52], [6.987, 0.029, 8.846], [0.841, 7.789, 7.351], [8.214, 6.169, 5.724], [1.482, 3.083, 6.12], [4.275, 7.147, 11.196], [4.852, 1.084, 12.469], [6.249, 7.796, 6.414], [5.566, 3.624, 7.369], [2.503, 5.127, 9.64], [5.913, 5.302, 12.231], [1.772, 1.295, 9.85], [2.477, 4.132, 6.888], [10.492, 2.224, 8.063], [7.11, 1.214, 14.141], [5.878, 9.06, 10.901], [3.222, 9.465, 10.337], [3.371, 5.231, 12.794], [5.664, 2.043, 7.682], [4.088, 3.887, 6.741], [4.992, 8.235, 8.74], [2.25, 0.15, 10.93], [6.736, 4.058, 6.32], [1.303, 6.895, 13.112], [9.41, 3.754, 6.137], [3.076, 0.183, 22.252], [8.026, 0.051, 19.761], [1.664, 5.44, 22.736], [2.172, 0.177, 18.421], [1.803, 9.012, 20.503], [8.285, 1.941, 24.216], [8.287, 8.937, 24.217], [0.436, 7.223, 19.285], [0.549, 0.19, 22.451], [5.8, 3.691, 22.452], [0.227, 8.941, 24.263], [4.104, 5.414, 16.818], [9.58, 0.189, 23.844], [10.293, 8.348, 14.665], [3.737, 6.738, 15.419], [1.665, 8.939, 22.737], [1.84, 5.306, 20.67], [8.286, 5.441, 24.219], [0.911, 8.284, 17.059], [8.032, 3.751, 20.089], [7.026, 1.983, 20.57], [3.629, 3.795, 18.175], [6.864, 5.435, 20.65], [9.573, 2.505, 19.614], [2.683, 7.059, 19.983], [5.888, 7.249, 19.75], [8.328, 7.184, 22.259], [3.035, 8.937, 24.21], [8.328, 0.185, 22.26], [0.226, 1.94, 24.264], [3.335, -0.076, 20.049], [7.018, 8.817, 20.664], [0.525, 9.449, 18.611], [5.801, 0.192, 22.451], [3.075, 3.687, 22.253], [0.547, 3.69, 22.448], [4.328, 7.19, 23.838], [4.384, 6.01, 20.237], [6.916, 8.941, 22.744], [1.663, 1.941, 22.736], [9.549, 9.184, 20.083], [5.474, 1.94, 24.265], [7.91, 7.042, 18.814], [5.557, 6.483, 17.899], [6.972, 10.055, 18.307], [4.328, 0.189, 23.837], [9.58, 3.689, 23.842], [3.273, 1.979, 17.359], [1.224, 6.015, 15.643], [0.55, 7.189, 22.45], [5.801, 7.191, 22.453], [0.668, 3.687, 20.082], [4.328, 3.689, 23.837], [5.475, 5.439, 24.265], [9.607, 5.121, 20.383], [9.169, 7.164, 20.307], [4.287, 1.435, 19.219], [6.915, 1.941, 22.743], [3.033, 1.938, 24.207], [3.035, 5.441, 24.208], [0.228, 5.438, 24.263], [9.58, 7.189, 23.842], [2.687, 6.357, 18.087], [0.68, 6.099, 17.505], [3.077, 7.185, 22.252], [1.889, 2.141, 20.614], [6.031, 5.037, 15.857], [8.325, 3.688, 22.26], [6.916, 5.44, 22.745], [5.475, 8.942, 24.264], [7.459, 5.865, 17.162], [9.554, 0.232, 18.007], [2.93, 9.543, 14.944], [1.645, 7.954, 15.032], [5.612, 9.253, 15.618], [0.786, 4.17, 18.197], [4.26, 8.617, 19.762], [3.974, 3.546, 15.754], [4.89, 10.28, 13.431], [7.673, 4.089, 18.207], [7.666, 7.08, 12.956], [9.597, 2.738, 17.082], [7.787, 10.218, 16.17], [4.372, 3.607, 20.28], [5.809, 7.229, 14.511], [9.542, 1.546, 15.028], [4.349, 1.079, 15.806], [6.034, 2.859, 15.234], [9.403, 5.384, 16.661], [9.56, 6.232, 14.357], [7.032, 1.977, 16.637], [2.443, 2.71, 14.226], [7.7, 7.299, 15.761]]}, "notes_on_the_results": {"known_limit": "Where our DFT code holds a lanthanide's 4f shell in the core, it uses pslibrary's PAW files with an added f projector. That projector was set by agreement with VASP, so a repeat in VASP isn't wholly independent. "}, "run_times": ["melt and quench of 2 cells with the learned potential PET-MAD, 64 runs (165 atoms): 2,134 to 5,197 s each on 4 vCPUs (AMD EPYC, Intel Xeon).", "r²SCAN relaxation in our DFT code, 128 runs (165 atoms): 143 to 984 s each on 16 vCPUs (AMD EPYC, Intel Xeon).", "HSE06 single point in our DFT code, 4 runs (165 atoms): 661 to 1,002 s each on 16 vCPUs (AMD EPYC, Intel Xeon)."]}